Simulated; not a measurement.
{"material": "amorphous Mg₀.₆Zr₀.₄O₁.₄ on Ga₂AsP", "family": "amorphous insulators on silicon, germanium and other cubic channels", "design": {"channel": "Ga2AsP", "host": "Mg", "guest": "Zr", "share": 0.4, "nitrogen": 0}, "what": "one cell of amorphous Mg₀.₆Zr₀.₄O₁.₄", "formula": "Mg28Zr19O66", "method": "Quenched from the melt with the learned potential PET-MAD, which also gave the vibrations, and relaxed with its cell in r²SCAN (our DFT code). The gap with vibrations is from one snapshot, so its difference from the gap at rest is noisy. A gap is at Γ. It passes over one filled level for every 20 anions, and up to as many empty ones that are spread over fewer than ten atoms. The optical permittivity is from r²SCAN in VASP.", "check_against_measurements": {"summary": "This method failed its check, against internal photoemission from one group on 12 channels and photoemission from seven groups on silicon. Between channels, a change in the insulator's conduction edge over the channel's valence edge was 0.68 eV off (root mean square), where 0.5 was allowed and predicting no change gives 0.70. A change of insulator was 0.69 eV off for electrons, against 0.64, and 0.87 for holes, against 0.92. Without silica, both were about twice as far off as predicting no change. Against internal photoemission, the conduction edges of insulators other than silica lay 0.5 eV too low on silicon, on average, and 0.5 eV too high on germanium. Barriers for holes were 0.7 eV too high on average, and Al₂O₃'s and HfO₂'s on silicon 0.9 to 2.3 eV too high. Nine of the alloy channels weren't compared, SiGe among them. The channel's gap, which the barrier for electrons subtracts, is unchecked, as are the density, the permittivity and the bonds.", "properties": {}}, "caveats": ["By our own rule, a cell is partly crystallised if its cations' strongest Bragg peak is over half a perfect crystal's. Glassy ones have 0.15 to 0.4 of it, and some lie between.", "The hybrid's gaps of these glasses can miss those of real films by about 2 eV either way. Silica's is 9.9 eV against a measured 8.9 (Afanas'ev and Stesmans, 2000)."], "quench_ps": 13.8, "partly_crystallised": false, "density_g_cm3": 4.091, "optical_permittivity_zz": 3.542, "gap_ev": {"r2scan": 4.231, "hse06": 5.271, "dielectric_dependent_pbe0": 6.322, "dielectric_dependent_pbe0_with_vibrations": 6.078}, "cations": {"Mg": {"anions_around": 5.0, "median_bond_angstrom": 2.045}, "Zr": {"anions_around": 6.105, "median_bond_angstrom": 2.119}}, "largest_force_left_ev_angstrom": 0.038, "structure_from_learned_potential": {"lattice_angstrom": [[11.213, 0.0, 0.0], [0.0, 11.213, 0.0], [0.0, 0.0, 11.213]], "sites_fractional": [["O", 0.4115, 0.8541, 0.4274], ["O", 0.9096, 0.2391, 0.702], ["O", 0.006, 0.0156, 0.5297], ["O", 0.5504, 0.3347, 0.3506], ["Mg", 0.6817, 0.5302, 0.6767], ["Mg", 0.8366, 0.6059, 0.8946], ["Mg", 0.2218, 0.9361, 0.0903], ["Mg", 0.3914, 0.4562, 0.5322], ["O", 0.9065, 0.0515, 0.3135], ["Zr", 0.6948, 0.7433, 0.155], ["O", 0.1824, 0.8654, 0.649], ["Mg", 0.7869, 0.0085, 0.8213], ["Zr", 0.2964, 0.0193, 0.8375], ["O", 0.5594, 0.3384, 0.8738], ["O", 0.9979, 0.4995, 0.2515], ["Zr", 0.0832, 0.0693, 0.368], ["Mg", 0.3433, 0.8496, 0.5949], ["O", 0.2034, 0.3392, 0.2062], ["O", 0.7646, 0.1646, 0.8864], ["Mg", 0.2088, 0.2744, 0.8276], ["O", 0.5042, 0.5296, 0.1727], ["Mg", 0.8916, 0.3258, 0.5538], ["O", 0.0504, 0.6898, 0.4149], ["Mg", 0.1305, 0.7545, 0.2708], ["O", 0.4271, 0.3243, 0.0894], ["O", 0.5922, 0.8179, 0.5752], ["Mg", 0.7687, 0.1988, 0.0498], ["Zr", 0.5838, 0.473, 0.986], ["O", 0.6085, 0.1894, 0.6853], ["O", 0.1414, 0.0743, 0.1807], ["O", 0.1612, 0.9009, 0.364], ["O", 0.957, 0.7696, 0.6389], ["O", 0.718, 0.1574, 0.2166], ["Mg", 0.4903, 0.6649, 0.5743], ["O", 0.7704, 0.9755, 0.6446], ["O", 0.6248, 0.9371, 0.8175], ["O", 0.9649, 0.5157, 0.0076], ["O", 0.7704, 0.6192, 0.5253], ["O", 0.5877, 0.0503, 0.4721], ["Mg", 0.8343, 0.0284, 0.4853], ["Zr", 0.0724, 0.8081, 0.773], ["Zr", 0.5498, 0.7721, 0.8454], ["O", 0.1729, 0.1264, 0.731], ["Zr", 0.4893, 0.9546, 0.0683], ["O", 0.9518, 0.9546, 0.8233], ["O", 0.1527, 0.9286, 0.9198], ["O", 0.5815, 0.7968, 0.0258], ["O", 0.6858, 0.3673, 0.1046], ["Zr", 0.5821, 0.0176, 0.655], ["O", 0.6287, 0.9259, 0.2131], ["Zr", 0.8505, 0.2374, 0.3119], ["Mg", 0.0068, 0.0899, 0.6954], ["Zr", 0.7469, 0.293, 0.7697], ["O", 0.0188, 0.2424, 0.383], ["O", 0.0013, 0.4553, 0.4944], ["O", 0.2492, 0.1203, 0.441], ["O", 0.7889, 0.4113, 0.3363], ["Mg", 0.1995, 0.5894, 0.4501], ["Mg", 0.6192, 0.2565, 0.5132], ["O", 0.5012, 0.5104, 0.6716], ["Zr", 0.5484, 0.2324, 0.1994], ["Mg", 0.4576, 0.3274, 0.7276], ["O", 0.571, 0.1162, 0.0491], ["Mg", 0.3035, 0.1456, 0.6082], ["O", 0.7789, 0.6095, 0.2571], ["O", 0.4249, 0.7478, 0.719], ["O", 0.1426, 0.255, 0.9853], ["Zr", 0.3177, 0.4824, 0.1946], ["O", 0.4123, 0.8905, 0.9101], ["O", 0.3033, 0.6134, 0.5842], ["O", 0.9173, 0.2939, 0.1296], ["Mg", 0.0267, 0.1618, 0.0744], ["Mg", 0.0939, 0.4009, 0.071], ["O", 0.3659, 0.8879, 0.1855], ["O", 0.7868, 0.1987, 0.4713], ["Mg", 0.1038, 0.3844, 0.3492], ["O", 0.3699, 0.1877, 0.8131], ["O", 0.5824, 0.7192, 0.2984], ["O", 0.3375, 0.0708, 0.0157], ["O", 0.4064, 0.1416, 0.2593], ["Mg", 0.0998, 0.6442, 0.9955], ["Mg", 0.7945, 0.9934, 0.1965], ["Zr", 0.5995, 0.8867, 0.3981], ["Mg", 0.4646, 0.2132, 0.9512], ["Mg", 0.0665, 0.8455, 0.5116], ["Mg", 0.3273, 0.988, 0.3385], ["O", 0.7256, 0.3795, 0.6043], ["O", 0.7766, 0.8625, 0.433], ["O", 0.8943, 0.05, 0.055], ["Zr", 0.9716, 0.8915, 0.0093], ["Mg", 0.2675, 0.1983, 0.1219], ["O", 0.7455, 0.4647, 0.8399], ["O", 0.1014, 0.7989, 0.1067], ["Mg", 0.3503, 0.2584, 0.3922], ["O", 0.2713, 0.4283, 0.4003], ["O", 0.9572, 0.7364, 0.9126], ["O", 0.5009, 0.5589, 0.4386], ["O", 0.1795, 0.6687, 0.8332], ["Mg", 0.4064, 0.7421, 0.2882], ["Zr", 0.6151, 0.5141, 0.321], ["O", 0.4764, 0.5995, 0.9029], ["O", 0.2938, 0.4138, 0.7661], ["O", 0.2187, 0.5308, 0.062], ["Zr", 0.8503, 0.4739, 0.1398], ["O", 0.4157, 0.2804, 0.5577], ["O", 0.3961, 0.001, 0.6691], ["Zr", 0.3317, 0.5849, 0.7702], ["Zr", 0.9089, 0.573, 0.4062], ["Zr", 0.7776, 0.7852, 0.6071], ["O", 0.2683, 0.6405, 0.2859], ["O", 0.8435, 0.8345, 0.1297], ["O", 0.7253, 0.5968, 0.0355], ["O", 0.7097, 0.6967, 0.7636]]}, "structure_after_r2scan": {"lattice_angstrom": [[10.954, 0.183, 0.314], [0.183, 11.222, -0.125], [0.314, -0.125, 11.47]], "sites_fractional": [["O", 0.4061, 0.876, 0.4219], ["O", 0.9173, 0.237, 0.6895], ["O", 0.0017, 0.0136, 0.5297], ["O", 0.5381, 0.3511, 0.3515], ["Mg", 0.6583, 0.5153, 0.7171], ["Mg", 0.8576, 0.5819, 0.9097], ["Mg", 0.2312, 0.9323, 0.0929], ["Mg", 0.3876, 0.46, 0.528], ["O", 0.9108, 0.0528, 0.3145], ["Zr", 0.698, 0.7428, 0.1486], ["O", 0.1705, 0.8472, 0.6341], ["Mg", 0.7825, 0.9932, 0.8144], ["Zr", 0.2941, 0.0325, 0.854], ["O", 0.5636, 0.3452, 0.8687], ["O", 0.0017, 0.4886, 0.2467], ["Zr", 0.0842, 0.0714, 0.372], ["Mg", 0.3467, 0.8523, 0.5931], ["O", 0.215, 0.3406, 0.2112], ["O", 0.7794, 0.1535, 0.8781], ["Mg", 0.2043, 0.2771, 0.8376], ["O", 0.5135, 0.5377, 0.1816], ["Mg", 0.8953, 0.3274, 0.5483], ["O", 0.0386, 0.6946, 0.401], ["Mg", 0.1291, 0.7546, 0.2615], ["O", 0.4452, 0.339, 0.0867], ["O", 0.5773, 0.8351, 0.5641], ["Mg", 0.7747, 0.1826, 0.0444], ["Zr", 0.5823, 0.4715, 0.9955], ["O", 0.6118, 0.1869, 0.6909], ["O", 0.1595, 0.0774, 0.1949], ["O", 0.1593, 0.9001, 0.3551], ["O", 0.9404, 0.745, 0.6226], ["O", 0.7205, 0.158, 0.2223], ["Mg", 0.5303, 0.6621, 0.5901], ["O", 0.7666, 0.9644, 0.6425], ["O", 0.6095, 0.9385, 0.8172], ["O", 0.977, 0.5059, 0.0121], ["O", 0.7374, 0.6247, 0.482], ["O", 0.5885, 0.0615, 0.4799], ["Mg", 0.8274, 0.0341, 0.4871], ["Zr", 0.0508, 0.7825, 0.7488], ["Zr", 0.528, 0.7718, 0.8477], ["O", 0.1732, 0.1289, 0.7407], ["Zr", 0.5032, 0.9613, 0.0696], ["O", 0.9598, 0.9386, 0.811], ["O", 0.1386, 0.9844, 0.9577], ["O", 0.5985, 0.8053, 0.0144], ["O", 0.6973, 0.3557, 0.0913], ["Zr", 0.5752, 0.018, 0.658], ["O", 0.6297, 0.9311, 0.2101], ["Zr", 0.8528, 0.2375, 0.3102], ["Mg", 0.0126, 0.084, 0.6929], ["Zr", 0.7532, 0.2862, 0.7703], ["O", 0.0152, 0.2457, 0.3925], ["O", 0.9969, 0.4651, 0.4864], ["O", 0.2499, 0.1236, 0.444], ["O", 0.7808, 0.4122, 0.3258], ["Mg", 0.1832, 0.5856, 0.4519], ["Mg", 0.6151, 0.2578, 0.5241], ["O", 0.4883, 0.503, 0.668], ["Zr", 0.5587, 0.2472, 0.2007], ["Mg", 0.4513, 0.3279, 0.7332], ["O", 0.5897, 0.121, 0.0495], ["Mg", 0.3002, 0.1431, 0.608], ["O", 0.7845, 0.61, 0.246], ["O", 0.4145, 0.7412, 0.7126], ["O", 0.1583, 0.2511, 0.9971], ["Zr", 0.3241, 0.4854, 0.2025], ["O", 0.389, 0.8817, 0.9233], ["O", 0.2594, 0.5859, 0.5984], ["O", 0.9289, 0.2837, 0.1357], ["Mg", 0.046, 0.1413, 0.0687], ["Mg", 0.1038, 0.3966, 0.0875], ["O", 0.3756, 0.8905, 0.1837], ["O", 0.7838, 0.2064, 0.47], ["Mg", 0.1066, 0.38, 0.3507], ["O", 0.3754, 0.1891, 0.8233], ["O", 0.5848, 0.7289, 0.2974], ["O", 0.3597, 0.0791, 0.02], ["O", 0.4157, 0.1501, 0.2561], ["Mg", 0.1087, 0.6372, 0.9978], ["Mg", 0.8025, 0.99, 0.2021], ["Zr", 0.5924, 0.9034, 0.3923], ["Mg", 0.4797, 0.2149, 0.9516], ["Mg", 0.0626, 0.8448, 0.4988], ["Mg", 0.3259, 0.9984, 0.3251], ["O", 0.7228, 0.3823, 0.6173], ["O", 0.7737, 0.8705, 0.4243], ["O", 0.8983, 0.0433, 0.0574], ["Zr", 0.9794, 0.8858, 0.0017], ["Mg", 0.2783, 0.1986, 0.1298], ["O", 0.7597, 0.4595, 0.8443], ["O", 0.1101, 0.7947, 0.0966], ["Mg", 0.3572, 0.2601, 0.397], ["O", 0.2722, 0.4294, 0.3996], ["O", 0.947, 0.7306, 0.9087], ["O", 0.4813, 0.5863, 0.4464], ["O", 0.1712, 0.675, 0.8365], ["Mg", 0.4037, 0.7485, 0.298], ["Zr", 0.6148, 0.536, 0.3366], ["O", 0.4933, 0.5998, 0.9012], ["O", 0.2868, 0.4131, 0.7854], ["O", 0.2272, 0.5318, 0.0733], ["Zr", 0.8483, 0.4621, 0.1387], ["O", 0.4137, 0.2799, 0.5629], ["O", 0.3872, 0.9996, 0.6777], ["Zr", 0.3181, 0.5808, 0.757], ["Zr", 0.9053, 0.5742, 0.3896], ["Zr", 0.7633, 0.7822, 0.5838], ["O", 0.2681, 0.6438, 0.2929], ["O", 0.8509, 0.8295, 0.1303], ["O", 0.7282, 0.5878, 0.0377], ["O", 0.6686, 0.6919, 0.7199]]}, "run_times": ["r²SCAN and HSE06 on the channel's crystal in our DFT code (8 atoms): 49 s on 16 vCPUs (AMD EPYC).", "melt, quench and vibrations of the glass with PET-MAD, 6 runs (113 atoms): 1,947 to 2,046 s each on 4 vCPUs (AMD EPYC).", "r²SCAN relaxation of the glass in our DFT code, 6 runs (113 atoms): 136 to 338 s each on 16 vCPUs (AMD EPYC, Intel Xeon).", "levels of the glass in our DFT code, once with HSE06 and twice with dielectric-dependent PBE0, 6 runs (113 atoms): 216 to 600 s each on 16 vCPUs (AMD EPYC, Intel Xeon).", "melt and quench of the insulator on the channel with PET-MAD, 10 runs (237 atoms): 766 to 2,568 s each on 16 vCPUs (AMD EPYC, Intel Xeon).", "r²SCAN relaxation of the stack in our DFT code, 10 runs (237 atoms): 173 to 738 s each on 16 vCPUs (AMD EPYC, Intel Xeon)."]}